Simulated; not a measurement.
{"formula": "SrPtCuGa2", "space_group": "P4/nmm", "property": "surface energy and work function", "of": {"face": "(0 0 1)", "terminations": ["Ga, with 2 Cu at 1.10 Å beneath it as cut", "Sr, with Pt at 1.22 Å beneath it as cut"]}, "method": {"name": "r²SCAN on a slab", "program": "dft", "known_error": "In our r²SCAN tests, work functions were 0.2 eV too low on average and up to 0.7 (37 faces of 16 crystals), and five elements' mean surface energies within 21% of measurement; compounds' are untested."}, "notes": ["The surface stress is rough: in our test on one face of a metal, it went from 0.8 to 1.9 N/m with the mesh and the thickness.", "The cut breaks 25.5 Sr–Ga (3.39 to 3.52 Å), 20.4 Sr–Cu (3.28 Å) and 5.1 Pt–Ga (2.53 Å) bonds per nm², for the two new faces together.", "The slab's two sides differ, so its energy and stress are their means, and any pair of numbers is in the order of the terminations.", "The slab is bare and stoichiometric. A learned potential (PET-OMat) chose its cut and starting positions, from which r²SCAN relaxed it, with its middle held. A reconstruction may have been missed, and no other thickness was tried.", "The values leave out spin–orbit coupling."], "structure": {"origin_choice": 2, "cell": {"a": 4.428, "c": 9.862}, "sites": [["Sr", "2c", 0.25, 0.25, 0.2447], ["Pt", "2c", 0.25, 0.25, 0.6319], ["Cu", "2a", 0.75, 0.25, 0], ["Ga", "2b", 0.75, 0.25, 0.5], ["Ga", "2c", 0.25, 0.25, 0.8879]], "relaxed_in": "r²SCAN", "starting_structure": "a calculated one from the Open Quantum Materials Database", "slab": {"atoms": 20, "thickness_A": 19.7, "surface_cell": {"a": 4.43, "b": 4.43, "gamma": 90.0}}}, "values": {"mean_surface_energy_J_per_m2": 1.03, "work_function_eV": [4.41, 2.09], "mean_tensile_surface_stress_averaged_over_directions_N_per_m": 1.0, "outer_atoms_move_out_from_slab_middle_A": [{"Ga": -0.11}, {"Sr": -0.1}]}, "ground_state": {"method": "r²SCAN", "program": "dft", "energy_above_hull_meV_per_atom": 17, "magnetic_order": "none"}, "notes_on_the_results": {"notes": ["Another cut of this face gives 1.13 J/m², as the mean of its two sides."]}, "run_times": {"this_property": ["The learned potential PET-OMat, first guess at the structure, which DFT may not use (10 atoms): 11 s on 4 vCPUs (AMD EPYC).", "The learned potential PET-OMat, screening and relaxations of candidate slabs, 3 runs (at most 112 atoms): from 48 s (1 face) to 5.9 min (13 faces) on 16 vCPUs (AMD EPYC), summing to 7.5 min.", "r²SCAN relaxation in a fixed cell, 4 runs (cell with vacuum): from 32 s (30 atoms, 36 k-points, 5 steps) to 3.3 min (40 atoms, 45 k-points, 5 steps) on 16 vCPUs, summing to 6.2 min.", "r²SCAN single point, 8 runs: from 16 s (10 atoms, 1,170 k-points) to 1.9 min (40 atoms, 52 k-points, cell with vacuum) on 16 vCPUs, summing to 6.2 min.", "Together these used 5.3 vCPU-hours.", "These runs were for 4 cuts of its faces together."]}}